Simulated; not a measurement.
{"material": "amorphous Hf₅₉Zr₄₁ oxynitride with 39% N", "nominal_atomic_percent": {"Hf": 22.07, "N": 24.41, "O": 38.18, "Zr": 15.33}, "how_its_cells_were_made": "The learned potential PET-MAD-S 1.6 cooled 6 melts of about 98 atoms (starting temperature 4300 to 4500 K) at 97 to 850 K/ps, with its pressure corrected to DFT's, to 45% of their starting temperature, and then to 300 K in a few ps. VASP, in r²SCAN+rVV10 without spin, then relaxed each glass's atoms and volume at 0 K. Springs kept the hot anions from pairing. So fast a quench leaves more disorder than a real glass has, and the composition may really crystallise or unmix.", "cell": "Number 6 of 6. One cell's values scatter about the glass's.", "atoms_in_the_cell": {"Hf": 22, "N": 24, "O": 38, "Zr": 15}, "structure": {"method": "A learned potential's quench, last relaxed in r²SCAN+rVV10 by our DFT code.", "cubic_cell_side_angstrom": 10.937, "positions_angstrom": {"Hf": [[0.25, 9.47, 5.82], [5.82, 1.91, 5.43], [7.74, 5.11, 0.07], [7.95, 2.24, 2.61], [8.62, 9.2, 7.97], [9.95, 4.56, 8.65], [10.44, 4.62, 2.46], [6.99, 8.77, 0.08], [0.99, 7.7, 8.09], [1.61, 10.05, 9.91], [8.92, 8.79, 3.35], [6.34, 6.96, 2.58], [1.79, 2.38, 0.22], [2.13, 4.95, 9.47], [3.31, 6.02, 6.72], [5.38, 3.92, 2.97], [1.02, 6.33, 4.51], [9.99, 7.66, 0.07], [3.13, 10.72, 6.5], [5.01, 1.16, 0.59], [5.86, 10.15, 3.57], [8.63, 0.42, 5.25]], "N": [[5.88, 3.46, 7.39], [7.82, 9.42, 5.06], [8.34, 3.54, 9.57], [5.5, 1.63, 9.56], [1.44, 9.89, 7.8], [8.83, 3.76, 1.37], [10.2, 5.12, 4.57], [7.81, 1.95, 6.38], [4.48, 0.14, 4.84], [3.59, 10.07, 10.1], [6.99, 0.88, 3.93], [10.19, 8.03, 7.06], [5.24, 6.35, 6.46], [7.54, 7.56, 7.19], [0.42, 3.72, 10.05], [9.94, 10.79, 6.82], [10.61, 7.98, 4.37], [0.77, 8.19, 10.04], [9.48, 2.25, 4.1], [2.89, 4.27, 7.66], [0.78, 0.94, 10.2], [8.69, 8.92, 9.96], [2.23, 1.6, 7.13], [6.96, 3.66, 4.17]], "O": [[2.31, 7.65, 3.6], [8.63, 5.11, 6.96], [2.39, 8.4, 1.22], [1.84, 7.41, 6.18], [9.31, 6.03, 9.87], [1.6, 0.11, 2.3], [4.52, 9.32, 7.2], [10.19, 10.5, 4.0], [4.59, 10.83, 2.19], [5.44, 8.19, 4.1], [4.59, 5.78, 3.19], [1.92, 10.21, 4.86], [7.82, 7.06, 0.93], [6.4, 5.12, 1.65], [0.43, 2.83, 1.68], [10.32, 6.25, 1.5], [5.64, 8.43, 9.55], [1.5, 2.08, 4.27], [9.31, 1.27, 9.13], [3.19, 3.27, 10.06], [3.35, 2.07, 1.54], [10.32, 8.97, 1.73], [6.31, 10.63, 0.04], [4.8, 0.94, 7.18], [8.0, 6.98, 3.83], [0.63, 5.7, 8.19], [2.34, 4.97, 5.26], [5.0, 7.64, 1.13], [6.27, 5.59, 9.67], [7.19, 10.67, 8.07], [4.3, 2.7, 4.19], [9.31, 1.08, 1.6], [7.15, 9.08, 2.21], [10.7, 3.05, 7.07], [1.52, 5.33, 2.71], [2.97, 5.97, 0.12], [6.11, 2.45, 1.64], [2.99, 6.9, 8.62]], "Zr": [[7.33, 2.01, 8.45], [5.33, 10.48, 8.88], [3.83, 7.92, 10.38], [3.21, 1.01, 3.45], [5.91, 8.25, 6.11], [8.68, 3.64, 5.39], [1.19, 9.09, 2.7], [9.03, 6.92, 5.74], [10.93, 1.27, 3.04], [4.16, 2.66, 8.22], [0.12, 1.09, 8.03], [3.05, 6.54, 2.08], [1.57, 3.22, 6.1], [6.6, 5.47, 7.76], [9.73, 2.37, 10.86]]}}, "density": {"method": "The volume that VASP's r²SCAN+rVV10 gave after the learned potential's quench.", "known_error": "It was 4% from the measured density (root mean square) in 45 oxide glasses and dense films.", "g_per_cm3": 7.92}, "thermal_conductivity": {"method": "Calculated by the harmonic theory of Allen and Feldman, in r²SCAN+rVV10 without spin, by our plane-wave PAW DFT code. That relaxed the cell's atoms again at its volume, to 0.003 eV/Å, and found its force constants by perturbation theory, at 500 eV and Γ. They were interpolated to 4×4×4 wavevectors, with the long-ranged forces of the Born charges. A mode's diffusivity sums its couplings to the others by the heat flux, and we gave that sum's delta function a Gaussian's standard deviation of 1.1 meV, which is four spacings of the lower half of the modes. The modes have Bose–Einstein statistics, and the structure is frozen at every temperature. Anharmonicity, the long free paths of sound waves, any electrons' heat and a film's interfaces are left out.", "known_error": "It usually reads low, and it failed its check on films. For about 55 bulk oxide glasses at room temperature, it gave a median 0.8 of the measured value, and 0.65 to 1.1 for eight in ten. About a quarter of those were measured as diffusivities, which we multiplied by our own heat capacities. For 19 oxide and nitride films the median was 0.8 too, but that range was 0.5 to 1.6, and it predicted the changes between one laboratory's films no better than assuming none. In–Zn and In–Ga–Zn oxides read 0.45 to 0.75, and no oxide of Hf or Zr could be checked. Other temperatures are nearly unchecked, and the cold values can be much lower still, as Si₃N₄'s was at 100 K.", "at_300_k_w_per_m_k": 0.798, "along_x_y_and_z_at_300_k_w_per_m_k": [0.798, 0.792, 0.803], "by_temperature_w_per_m_k": {"100 K": 0.386, "150 K": 0.536, "200 K": 0.652, "250 K": 0.737, "300 K": 0.798, "400 K": 0.874, "500 K": 0.917, "600 K": 0.942}}, "dielectric_response": {"method": "Perturbation theory in r²SCAN+rVV10 by our DFT code, on a shifted 2×2×2 mesh, with the ions' part from the harmonic modes at Γ. One soft mode can dominate that part in a cell.", "known_error": "These weren't themselves checked against measurements. In 356 oxide cells both constants were a median 2% above those of a method in VASP, whose static constant erred by about 25% against measured oxides. That one was 1.6 to 1.8 times too high for five of nine films with much La or Zr, and only 0.4 to 0.6 of the four highest measured constants, those of Nb₂O₅, SrTa₂O₆, LaLuO₃ and a bismuth borate.", "electronic_dielectric_constant": 5.67, "static_dielectric_constant": 24.4, "mean_born_charges_e": {"Hf": 4.85, "N": -3.27, "O": -2.7, "Zr": 4.97}}, "notes_on_the_results": {"remarks": ["2 of the 6 melts showed Bragg peaks at first, and ended amorphous only when cooled again, faster."]}, "run_times": ["r²SCAN+rVV10 relaxation, perturbation theory with a field and Allen–Feldman sums in our DFT code (99 atoms): 780 s on 16 vCPUs (AMD EPYC)."]}